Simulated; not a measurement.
{"material": "Bi(0001) on TaN(10−10) (tungsten carbide structure)", "family": "metal films on conducting carbides and nitrides", "design": {"metal": "Bi(0001)", "substrate": "theta-TaN(10-10)"}, "interface": "Bi(0001) on TaN(10−10) (tungsten carbide structure)", "metal_structure": "α-arsenic", "model": "A clean film on a clean face, at 0 K. It is strained to a common cell with at least six of its atoms to a layer, and never to a smaller one or a multiple of that, even where the two lattices match, so it usually meets the face at many different sites. The work of adhesion is the work to part them, or twice the metal's surface energy if that is less. The contact angle follows from it by the Young–Dupré equation.", "method": "r²SCAN+rVV10 with PAW at 450 eV, in the DFT code. The learned potential PET-MAD searched for the face's reconstruction and the film's placing, and DFT relaxed the lowest that it found, with the ceramic's lower half held and the film's outer layers rigid. There is no dipole correction. Each material's crystal and surface energy, and an insulator's band edges, were calculated once beforehand, and aren't among this design's timed runs.", "check_against_measurements": {"summary": "The work of adhesion was compared with published wetting, mostly read at second hand (Samsonov 1980, Xiao 1996, Nicholas 1998, Frage 2002, and others). Nearly all is of liquid drops, whose works were divided by 0.78, the median ratio of the liquids' measured tensions to the calculated surface energies. Only six pairs on these crystals were scored, too few for a verdict. Changes between Ag, Cu, Co and Ni on TiN were 0.89 J/m² off, against 1.68 for predicting none. The one change of substrate was 2.7 J/m² off, against a single doubtful angle for Co on ZrN, so the least change is supported only for a change of metal. On TiN and TiC, Ag, Cu, Co and Sn came out 0.5 to 1.2 J/m² too high. Pairs that reacted in the laboratory or were disputed were left out, though some are allowed here, such as Co on TiC. The angle was not scored, and the height is unchecked. Those six are all on the rock salt structure. Two that were found later, Cu on Mo₂C and Ag on Ti₂SnC, were missed by 0.1 and 0.2 J/m². The second was calculated to wet fully, so its value is just twice silver's surface energy. The other structures are unchecked, as are films of Sb, Bi and compounds.", "properties": {"work of adhesion": {"bar": "missed, with an error in a change of 1.30 J/m² where at most 0.45 was allowed, on 4 independent changes where 8 were needed", "least_change_taken_as_resolved": "1.5 J/m²"}}}, "warnings": ["There is no spin–orbit coupling, which weakens the bonds of metallic bismuth, and lowers the conduction edge of a compound of lead or bismuth."], "work_of_adhesion_J_per_m2": 0.56, "work_to_part_J_per_m2": 0.56, "work_to_part_before_sides_relax_J_per_m2": 0.58, "work_to_part_by_PET_MAD_J_per_m2": 0.14, "given_back_as_sides_relax_J_per_m2": {"film": 0.0, "ceramic": 0.02}, "contact_angle_degrees": 38, "metal_surface_energy_J_per_m2": 0.31, "ceramic_surface_energy_mean_of_both_faces_J_per_m2": 2.44, "first_layer_above_highest_ceramic_atom_angstrom": 2.88, "first_layer_to_nearest_ceramic_atom": {"Bi–Ta": {"least_angstrom": 3.56, "mean_angstrom": 3.69, "film_atoms": 6, "film_atoms_near_the_least": 5, "near_means_within_angstrom": 0.35}, "Bi–N": {"least_angstrom": 2.94, "mean_angstrom": 3.14, "film_atoms": 6, "film_atoms_near_the_least": 6, "near_means_within_angstrom": 0.35}}, "in_the_top_angstrom_of_a_cell_of_the_bare_face": "1 N and 1 Ta", "area_angstrom2": 101.3, "film_principal_strains": [0.0085, -0.0545], "angle_as_laid_between_film_shortest_in_plane_bond_and_face_shortest_repeat_degrees": 27.0, "k_mesh": [3, 2, 1], "crystals": ["TaN is indexed in P-6m2, with a = 2.930 Å, c = 2.880 Å, as DFT relaxed it. It started from the Crystallography Open Database's entry 1538016, which PET-MAD relaxed first.", "Bi is indexed in R-3m, with a = 4.521 Å, c = 12.034 Å, as DFT relaxed it. It started from the Crystallography Open Database's entry 9009658, which PET-MAD relaxed first."], "structure_relaxed_by_PET_MAD": {"cell_angstrom": [[-8.789, 0.0, 0.0], [2.93, -11.52, 0.0], [0.0, 0.0, 32.586]], "elements": ["Ta", "Ta", "Ta", "Ta", "Ta", "Ta", "Ta", "Ta", "Ta", "Ta", "Ta", "Ta", "N", "N", "N", "N", "N", "N", "N", "N", "N", "N", "N", "N", "Ta", "Ta", "Ta", "Ta", "Ta", "Ta", "Ta", "Ta", "Ta", "Ta", "Ta", "Ta", "N", "N", "N", "N", "N", "N", "N", "N", "N", "N", "N", "N", "Ta", "Ta", "Ta", "Ta", "Ta", "Ta", "Ta", "Ta", "Ta", "Ta", "Ta", "Ta", "N", "N", "N", "N", "N", "N", "N", "N", "N", "N", "N", "N", "Ta", "Ta", "Ta", "Ta", "Ta", "Ta", "Ta", "Ta", "Ta", "Ta", "Ta", "Ta", "N", "N", "N", "N", "N", "N", "N", "N", "N", "N", "N", "N", "Bi", "Bi", "Bi", "Bi", "Bi", "Bi", "Bi", "Bi", "Bi", "Bi", "Bi", "Bi", "Bi", "Bi", "Bi", "Bi", "Bi", "Bi", "Bi", "Bi", "Bi", "Bi", "Bi", "Bi", "Bi", "Bi", "Bi", "Bi", "Bi", "Bi", "Bi", "Bi", "Bi", "Bi", "Bi", "Bi"], "positions_angstrom": [[-1.488, -10.097, 5.958], [-4.418, -10.097, 5.958], [1.441, -10.097, 5.958], [-1.488, -7.217, 5.958], [-4.418, -7.217, 5.958], [1.441, -7.217, 5.958], [-1.488, -4.337, 5.958], [-4.418, -4.337, 5.958], [-7.348, -4.337, 5.958], [-1.488, -1.457, 5.958], [-4.418, -1.457, 5.958], [-7.348, -1.457, 5.958], [-0.025, -8.658, 5.5], [-2.955, -8.658, 5.5], [-5.885, -8.658, 5.5], [-0.025, -5.778, 5.5], [-2.955, -5.778, 5.5], [-5.885, -5.778, 5.5], [-0.025, -2.898, 5.5], [-2.955, -2.898, 5.5], [-5.885, -2.898, 5.5], [-0.025, -0.018, 5.5], [-2.955, -0.018, 5.5], [-5.885, -0.018, 5.5], [0.0, -8.641, 8.303], [-2.93, -8.641, 8.303], [-5.859, -8.641, 8.303], [0.0, -5.761, 8.303], [-2.93, -5.761, 8.303], [-5.859, -5.761, 8.303], [0.0, -2.881, 8.303], [-2.93, -2.881, 8.303], [-5.859, -2.881, 8.303], [0.0, -0.001, 8.303], [-2.93, -0.001, 8.303], [-5.859, -0.001, 8.303], [-1.465, -7.2, 9.175], [-4.395, -7.2, 9.175], [1.465, -7.2, 9.175], [-1.465, -4.32, 9.175], [-4.395, -4.32, 9.175], [-7.324, -4.32, 9.175], [-1.465, -1.44, 9.175], [-4.395, -1.44, 9.175], [-7.324, -1.44, 9.175], [1.465, -10.08, 9.175], [-1.465, -10.08, 9.175], [-4.395, -10.08, 9.175], [-1.463, -8.64, 10.855], [-4.392, -8.641, 10.854], [1.468, -8.64, 10.855], [-1.462, -5.759, 10.859], [-4.392, -5.758, 10.856], [1.466, -5.759, 10.859], [-1.464, -2.88, 10.863], [-4.393, -2.88, 10.867], [-7.322, -2.879, 10.862], [-1.462, -0.001, 10.862], [-4.394, -0.002, 10.859], [-7.323, -0.001, 10.865], [0.003, -7.2, 11.7], [-2.927, -7.201, 11.69], [-5.856, -7.201, 11.688], [0.003, -4.322, 11.699], [-2.928, -4.319, 11.706], [-5.856, -4.319, 11.704], [0.003, -1.44, 11.706], [-2.927, -1.444, 11.706], [-5.857, -1.443, 11.71], [-5.856, -10.084, 11.703], [0.003, -10.082, 11.69], [-2.927, -10.083, 11.698], [0.004, -8.635, 13.455], [-2.925, -8.644, 13.454], [-5.861, -8.644, 13.452], [0.0, -5.755, 13.474], [-2.924, -5.752, 13.458], [-5.86, -5.751, 13.456], [0.0, -2.876, 13.461], [-2.93, -2.876, 13.494], [-5.856, -2.875, 13.487], [-8.785, -0.0, 13.492], [-2.926, -0.002, 13.457], [-5.861, -0.003, 13.474], [-1.471, -7.203, 14.082], [-4.395, -7.202, 14.068], [1.476, -7.201, 14.081], [-1.458, -4.324, 14.09], [-4.395, -4.33, 14.098], [-7.329, -4.324, 14.088], [-1.463, -1.438, 14.093], [-4.392, -1.434, 14.096], [-7.326, -1.441, 14.096], [1.457, -10.073, 14.079], [-1.457, -10.074, 14.078], [-4.388, -10.069, 14.089], [-4.332, -7.018, 16.971], [-8.743, -6.911, 16.925], [-6.23, -10.901, 16.909], [-3.744, -14.679, 17.004], [-10.751, -10.959, 16.97], [-8.277, -14.68, 17.015], [-6.562, -5.723, 18.638], [-10.971, -5.713, 18.654], [-8.523, -9.559, 18.451], [-6.044, -13.42, 18.593], [-4.135, -9.581, 18.63], [-10.44, -13.401, 18.762], [-4.143, -4.397, 21.462], [-8.538, -4.397, 21.462], [-6.096, -8.237, 21.462], [-3.655, -12.078, 21.462], [-10.491, -8.237, 21.462], [-8.049, -12.078, 21.462], [-3.98, -6.957, 23.075], [-8.375, -6.957, 23.075], [-5.933, -10.798, 23.075], [-3.492, -14.638, 23.075], [-10.328, -10.798, 23.075], [-7.886, -14.638, 23.075], [-6.259, -5.677, 25.473], [-10.654, -5.677, 25.473], [-8.212, -9.517, 25.473], [-5.77, -13.358, 25.473], [-3.817, -9.517, 25.473], [-10.165, -13.358, 25.473], [-4.143, -4.397, 27.086], [-8.538, -4.397, 27.086], [-6.096, -8.237, 27.086], [-3.655, -12.078, 27.086], [-10.491, -8.237, 27.086], [-8.049, -12.078, 27.086]]}, "structure_relaxed_by_DFT": {"cell_angstrom": [[-8.789, 0.0, 0.0], [2.93, -11.52, 0.0], [0.0, 0.0, 32.586]], "elements": ["Ta", "Ta", "Ta", "Ta", "Ta", "Ta", "Ta", "Ta", "Ta", "Ta", "Ta", "Ta", "N", "N", "N", "N", "N", "N", "N", "N", "N", "N", "N", "N", "Ta", "Ta", "Ta", "Ta", "Ta", "Ta", "Ta", "Ta", "Ta", "Ta", "Ta", "Ta", "N", "N", "N", "N", "N", "N", "N", "N", "N", "N", "N", "N", "Ta", "Ta", "Ta", "Ta", "Ta", "Ta", "Ta", "Ta", "Ta", "Ta", "Ta", "Ta", "N", "N", "N", "N", "N", "N", "N", "N", "N", "N", "N", "N", "Ta", "Ta", "Ta", "Ta", "Ta", "Ta", "Ta", "Ta", "Ta", "Ta", "Ta", "Ta", "N", "N", "N", "N", "N", "N", "N", "N", "N", "N", "N", "N", "Bi", "Bi", "Bi", "Bi", "Bi", "Bi", "Bi", "Bi", "Bi", "Bi", "Bi", "Bi", "Bi", "Bi", "Bi", "Bi", "Bi", "Bi", "Bi", "Bi", "Bi", "Bi", "Bi", "Bi", "Bi", "Bi", "Bi", "Bi", "Bi", "Bi", "Bi", "Bi", "Bi", "Bi", "Bi", "Bi"], "positions_angstrom": [[-1.488, -10.097, 5.958], [-4.418, -10.097, 5.958], [1.441, -10.097, 5.958], [-1.488, -7.217, 5.958], [-4.418, -7.217, 5.958], [1.441, -7.217, 5.958], [-1.488, -4.337, 5.958], [-4.418, -4.337, 5.958], [-7.348, -4.337, 5.958], [-1.488, -1.457, 5.958], [-4.418, -1.457, 5.958], [-7.348, -1.457, 5.958], [-0.025, -8.658, 5.5], [-2.955, -8.658, 5.5], [-5.885, -8.658, 5.5], [-0.025, -5.778, 5.5], [-2.955, -5.778, 5.5], [-5.885, -5.778, 5.5], [-0.025, -2.898, 5.5], [-2.955, -2.898, 5.5], [-5.885, -2.898, 5.5], [-0.025, -0.018, 5.5], [-2.955, -0.018, 5.5], [-5.885, -0.018, 5.5], [0.0, -8.641, 8.303], [-2.93, -8.641, 8.303], [-5.859, -8.641, 8.303], [0.0, -5.761, 8.303], [-2.93, -5.761, 8.303], [-5.859, -5.761, 8.303], [0.0, -2.881, 8.303], [-2.93, -2.881, 8.303], [-5.859, -2.881, 8.303], [0.0, -0.001, 8.303], [-2.93, -0.001, 8.303], [-5.859, -0.001, 8.303], [-1.465, -7.2, 9.175], [-4.395, -7.2, 9.175], [1.465, -7.2, 9.175], [-1.465, -4.32, 9.175], [-4.395, -4.32, 9.175], [-7.324, -4.32, 9.175], [-1.465, -1.44, 9.175], [-4.395, -1.44, 9.175], [-7.324, -1.44, 9.175], [1.465, -10.08, 9.175], [-1.465, -10.08, 9.175], [-4.395, -10.08, 9.175], [-1.464, -8.64, 10.865], [-4.394, -8.64, 10.864], [1.465, -8.64, 10.865], [-1.465, -5.76, 10.867], [-4.394, -5.76, 10.866], [1.465, -5.76, 10.866], [-1.465, -2.88, 10.869], [-4.394, -2.88, 10.871], [-7.324, -2.88, 10.869], [-1.464, -0.0, 10.867], [-4.394, -0.0, 10.866], [-7.324, -0.0, 10.868], [0.0, -7.2, 11.707], [-2.93, -7.199, 11.704], [-5.86, -7.2, 11.704], [0.0, -4.319, 11.707], [-2.93, -4.32, 11.711], [-5.86, -4.319, 11.71], [0.0, -1.44, 11.71], [-2.93, -1.44, 11.709], [-5.859, -1.439, 11.71], [-5.859, -10.08, 11.706], [0.0, -10.08, 11.704], [-2.93, -10.08, 11.706], [0.001, -8.643, 13.44], [-2.928, -8.642, 13.436], [-5.861, -8.641, 13.434], [-0.001, -5.757, 13.446], [-2.925, -5.758, 13.442], [-5.862, -5.758, 13.441], [0.001, -2.879, 13.444], [-2.932, -2.878, 13.459], [-5.855, -2.879, 13.457], [-8.788, -0.002, 13.454], [-2.926, -0.002, 13.438], [-5.863, -0.002, 13.446], [-1.472, -7.204, 14.074], [-4.397, -7.202, 14.06], [1.475, -7.205, 14.071], [-1.458, -4.325, 14.072], [-4.394, -4.329, 14.081], [-7.33, -4.327, 14.071], [-1.464, -1.437, 14.074], [-4.393, -1.433, 14.076], [-7.325, -1.439, 14.073], [1.458, -10.073, 14.066], [-1.46, -10.072, 14.065], [-4.389, -10.072, 14.072], [-4.194, -6.992, 16.98], [-8.61, -6.913, 16.939], [-6.12, -10.845, 16.942], [-3.655, -14.648, 16.974], [-10.585, -10.89, 16.955], [-8.149, -14.656, 16.98], [-6.431, -5.68, 18.633], [-10.826, -5.67, 18.655], [-8.388, -9.529, 18.527], [-5.932, -13.398, 18.605], [-3.981, -9.556, 18.647], [-10.32, -13.377, 18.721], [-4.208, -4.405, 21.199], [-8.602, -4.405, 21.199], [-6.161, -8.245, 21.199], [-3.719, -12.085, 21.199], [-10.556, -8.245, 21.199], [-8.114, -12.085, 21.199], [-4.045, -6.965, 22.811], [-8.44, -6.965, 22.811], [-5.998, -10.805, 22.811], [-3.556, -14.645, 22.811], [-10.393, -10.805, 22.811], [-7.951, -14.645, 22.811], [-6.324, -5.685, 25.21], [-10.718, -5.685, 25.21], [-8.277, -9.525, 25.21], [-5.835, -13.365, 25.21], [-3.882, -9.525, 25.21], [-10.23, -13.365, 25.21], [-4.208, -4.405, 26.823], [-8.602, -4.405, 26.823], [-6.161, -8.245, 26.823], [-3.719, -12.085, 26.823], [-10.556, -8.245, 26.823], [-8.114, -12.085, 26.823]]}, "run_times": ["search of a film's placings with PET-MAD (132 atoms): 87 s on 16 vCPUs (AMD EPYC).", "r²SCAN+rVV10 relaxation of a slab, 5 runs (36 to 132 atoms): 33 to 269 s each on 16 vCPUs (AMD EPYC, Intel Xeon)."]}